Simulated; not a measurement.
{"formula": "ZnF2", "space_group": "P4_2/mnm", "property": "Seebeck coefficient against doping and temperature", "of": {"carriers": "holes"}, "method": {"name": "Boltzmann equation at a constant relaxation time, on HSE06's bands with spin–orbit coupling, as our own script fitted them to its levels and r²SCAN's", "program": "The DFT code and BoltzTraP2 26.3.1"}, "notes": ["BoltzTraP2 interpolated the bands from 524 k-points that symmetry leaves distinct, and misses further points near the edges by about 1 meV.", "Each mass is that of one parabolic band with as many holes and the same conductivity or Seebeck coefficient.", "The values without an axis are for grains of all orientations side by side.", "While one sign of carrier conducts, the coefficient depends on how the relaxation time changes with energy, and not on its length. The second set of values has scattering in proportion to the density of states, which in doped crystals missed measurements by more, nearly always falling short, and sometimes had the wrong sign.", "Doping only moves the Fermi level in the static crystal's bands, which is crude at 10²¹ per cm³. Phonon drag and polarons are left out, and whether the crystal can be so doped or so heated isn't calculated.", "The remaining notes are on the crystal's structure and ground state.", "The gap of a halide in r²SCAN is typically 25 to 35% too narrow, by our tests."], "caution": "Some of these results are doubtful; see the notes after them.", "values": {"net_doping_per_cm3": [1e+18, 1e+19, 1e+20, 1e+21], "seebeck_coefficient_microvolt_per_K": {"300 K": [821, 623, 425, 232], "600 K": [884, 686, 487, 289], "900 K": [910, 712, 513, 314]}, "seebeck_coefficient_with_scattering_by_density_of_states_microvolt_per_K": {"300 K": [782, 584, 387, 207], "600 K": [890, 691, 493, 299], "900 K": [920, 721, 523, 325]}, "seebeck_coefficient_by_axis_microvolt_per_K": {"a": {"300 K": [821, 622, 425, 231], "600 K": [883, 685, 487, 289], "900 K": [909, 711, 512, 313]}, "c": {"300 K": [827, 628, 431, 237], "600 K": [886, 688, 490, 291], "900 K": [916, 718, 520, 321]}}, "conductivity_over_relaxation_time_1e18_per_ohm_m_s": {"300 K": [0.014, 0.14, 1.4, 13], "600 K": [0.012, 0.12, 1.2, 12], "900 K": [0.012, 0.12, 1.2, 12]}, "conductivity_over_relaxation_time_by_axis_1e18_per_ohm_m_s": {"a": {"300 K": [0.018, 0.18, 1.8, 18], "600 K": [0.016, 0.16, 1.6, 16], "900 K": [0.015, 0.15, 1.5, 15]}, "c": {"300 K": [0.0048, 0.048, 0.48, 4.7], "600 K": [0.0045, 0.045, 0.45, 4.5], "900 K": [0.0044, 0.044, 0.44, 4.3]}}, "fermi_level_below_the_valence_band_top_eV": {"300 K": [-0.18, -0.12, -0.06, 0.0], "600 K": [-0.42, -0.3, -0.18, -0.05], "900 K": [-0.66, -0.49, -0.31, -0.12]}, "conductivity_mass_in_electron_masses": {"300 K": [2.1, 2.1, 2.1, 2.1], "600 K": [2.3, 2.3, 2.3, 2.3], "900 K": [2.4, 2.4, 2.4, 2.4]}, "seebeck_mass_in_electron_masses": {"300 K": [13, 13, 13, 13], "600 K": [10, 10, 10, 10], "900 K": [8.4, 8.4, 8.4, 8.2]}, "highest_power_factor_over_relaxation_time_1e10_W_per_m_K2_s": {"300 K": 72, "600 K": 100, "900 K": 120}, "doping_at_that_power_factor_per_cm3": {"300 K": 1e+21, "600 K": 1e+21, "900 K": 1e+21}, "seebeck_coefficient_at_that_power_factor_microvolt_per_K": {"300 K": 232, "600 K": 289, "900 K": 314}, "gap_of_these_bands_eV": 6.15}, "structure": {"cell": {"a": 4.703, "c": 3.127}, "sites": [["Zn", "2a", 0, 0, 0], ["F", "4f", 0.3032, 0.3032, 0]], "relaxed_in": "r²SCAN", "starting_structure": "a measured one from the Crystallography Open Database"}, "ground_state": {"method": "r²SCAN", "program": "dft", "energy_above_hull_meV_per_atom": 0, "magnetic_order": "none"}, "notes_on_the_results": {"notes": ["The bands are r²SCAN's, corrected by a fit to HSE06's own levels at 64 k-points. Near the edges the fit misses a point that is left out of it by about 2 meV, on average.", "The bands have a gap of 6.15 eV, against a gap of 4.27 eV in r²SCAN with spin–orbit coupling.", "Within 0.3 eV of their top, the valence bands have maxima at R (2 valleys, shared by 2 bands) and at Γ (one valley, 0.01 eV lower). Valleys with a barrier of under 15 meV between them count as one.", "The highest power factor is sought among the dopings of 10¹⁷ to 10²¹ per cm³ that give the coefficient the carriers' own sign, and leave the Fermi level within 0.5 eV of the gap. At 300, 600 and 900 K it is still rising at one of those limits."], "on_the_method": {"known_error": "In our only tests with gaps over 1 eV in r²SCAN, on three oxides and TiCoSb, whose gaps reach 2.2 eV, it fell short of all 14 measured coefficients, typically by a third."}}, "run_times": {"this_property": ["r²SCAN+SOC single point with band energies, 4 runs (6 atoms, 128 k-points): from 10 s (bands at 16 k-points) to 15 s (bands at 69 k-points) on 4 vCPUs (AMD EPYC), summing to 50 s.", "r²SCAN+SOC single point with band energies, 2 runs (6 atoms, 128 k-points): 12 s (bands at 184 k-points) and 14 s (bands at 211 k-points) on 16 vCPUs (AMD EPYC).", "Gaussian-process model of a hybrid's correction to the bands, 3 runs: 2 s each on 4 vCPUs, summing to 6 s.", "HSE06+SOC single point with band energies, 2 runs (6 atoms, 64 k-points, light settings): 30 s (bands at 28 k-points) and 39 s (bands at 20 k-points) on 16 vCPUs (AMD EPYC).", "BoltzTraP2, band interpolation and Boltzmann transport (6 atoms, 5 bands, 524 irreducible k-points): 7 s on 4 vCPUs (Intel Xeon).", "BoltzTraP2, band interpolation and search for valleys (6 atoms, 5 bands, 524 irreducible k-points): 4 s on 4 vCPUs (Intel Xeon).", "Together these used 30 vCPU-minutes."]}}